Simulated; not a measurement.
{"formula": "Eu2CuGe4O12", "space_group": "P-1", "property": "band gap", "method": {"name": "HSE06, without phonons or spin–orbit coupling", "program": "dft", "known_error": "In our tests on 44 magnetic insulators of 3d metals, HSE06 missed the measured gap, mostly an edge of absorption, by 0.7 eV on average, and was usually too wide."}, "notes": ["HSE06 can hold up moments and open a false gap in a compound of more than divalent copper that is really a metal.", "Excitations within a partly filled d shell can absorb light far below this gap.", "HSE06 with spin–orbit coupling isn't set up here for magnets.", "Spin–orbit coupling, which is left out, splits a partly filled f shell, and may change this gap markedly.", "Coordinates of k are in the reciprocal axes of the conventional cell.", "The remaining notes are on the crystal's structure and ground state.", "r²SCAN puts Eu's filled 4f levels too high, which narrows the gap of a compound of divalent Eu or closes it, and its volume can be 5% too small. It also binds trivalent Eu too weakly, by about 0.6 eV for each Eu atom beyond its usual error, in our test against measurement. r²SCAN binds monovalent Cu in oxides too weakly against divalent Cu and the metal, by about 0.1 eV for each Cu atom in our test against measurement. So it makes Cu₂O unstable against CuO and Cu, though the real one is stable.", "r²SCAN can choose the wrong magnetic order, or give one to a crystal that really has none."], "caution": "The crystal's structure or ground state is in some doubt; see the notes after the results.", "structure": {"cell": {"a": 4.922, "b": 7.318, "c": 8.033, "alpha": 66.46, "beta": 86.85, "gamma": 76.83}, "sites": [["Eu", "2i", 0.0466, 0.7698, 0.4529], ["Cu", "1a", 0, 0, 0], ["Ge", "2i", 0.4231, 0.3852, 0.7964], ["Ge", "2i", 0.4588, 0.1727, 0.2153], ["O", "2i", 0.2294, 0.4203, 0.6085], ["O", "2i", 0.2316, 0.069, 0.3812], ["O", "2i", 0.247, 0.7706, 0.1872], ["O", "2i", 0.25, 1.0024, 0.8036], ["O", "2i", 0.2634, 0.3072, 0.0068], ["O", "2i", 0.4186, 0.6526, 0.721]], "relaxed_in": "r²SCAN", "starting_structure": "a calculated one from the Alexandria database"}, "values": {"band_gap_eV": 3.1, "gap_type": "direct", "valence_top_at": "zone-boundary point k = (0.5, 0, −0.5)", "conduction_bottom_at": "zone-boundary point k = (0.5, 0, −0.5)", "least_direct_gap_eV": 3.1, "band_gap_with_spin_orbit_eV": null}, "ground_state": {"method": "r²SCAN", "program": "dft", "energy_above_hull_meV_per_atom": 34, "band_gap_eV": 0.29, "magnetic_order": "ferromagnetic", "kind_of_order_is_decided_in_this_method": false}, "notes_on_the_results": {"notes": ["Both edges belong to the majority spin.", "The conduction bands are as low at the zone-boundary point k = (0, 0, 0.5), to within 0.01 eV.", "The remaining notes are on the crystal's structure and ground state.", "Its Eu has a moment of about 6 μB, which marks it as trivalent, or nearly so. The real trivalent ion has no moment in its ground state, since its orbital moment, which is left out here, cancels its spin. r²SCAN also puts its one empty majority-spin 4f level at or just above the Fermi level, which closes any real gap or makes it far too narrow.", "The magnetic order is undecided, since the lowest states are too close to rank with confidence.", "The gap depends on the order: in r²SCAN and on the same k-points, another state, with opposed spins and no net moment, has a gap that is 0.05 eV wider."]}, "run_times": {"this_property": ["HSE06 single point with band energies (19 atoms, 40 k-points, bands at 8 k-points, spin-polarised): 2.8 min on 16 vCPUs (Intel Xeon)."]}}